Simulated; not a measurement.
{"formula": "V6RhSn", "space_group": "Pm-3", "property": "optical response and colour of a metal", "method": {"name": "r²SCAN", "program": "dft", "known_error": "In our tests on 21 metals, its reflectance near 633 nm missed the measured one by 4 percentage points in the median, but by 19 to 28 in copper, TiN and AuAl₂, and in an earlier test by 38 in VN."}, "notes": ["The spectrum is that of independent particles, without local fields or spin–orbit coupling. The free electrons' damping isn't calculated, but taken as 0.1 eV. The transitions between bands are smeared by 0.1 eV, and their lifetimes, which would smooth peaks and dips, are left out.", "A reflectance is a flat surface's at normal incidence, and the colour is that of its mirror reflection in daylight. They and ε are means over polarisations. The film is free-standing and has that mean ε, and the sunlight is AM1.5G. The sphere is far smaller than the wavelength, and a value for a range is a mean over photon energy.", "These are the figures of the magnetic order that is given, and can change much with that order. The plasma energy and colour can be far off if the moments are false. Its magnetic order, with its orbitals, has less symmetry than the structure, and so adds to any difference between polarisations. Domains, or warmth, would average that part out.", "The lowest plasmon is taken as the first energy at which ε₁ rises through zero with an ε₂ under 2, or under 5 if that zero is sharp. The strongest peak of energy loss can lie far higher. Over 8 eV ε₁ often grazes zero, so the plasmon can be many eV wide, and another zero could have counted. Its energy hasn't been tested against measurement."], "caution": "The crystal's structure or ground state is in some doubt; see the notes after the results.", "structure": {"cell": {"a": 4.85}, "sites": [["V", "6f", 0.2388, 0, 0.5], ["Rh", "1a", 0, 0, 0], ["Sn", "1b", 0.5, 0.5, 0.5]], "relaxed_in": "r²SCAN", "starting_structure": "a calculated one from the Open Quantum Materials Database"}, "values": {"unscreened_plasma_energy_of_free_electrons_eV": 2.38, "lowest_plasmon_eV": 18.12, "interband_onset_eV": null, "reflectance_percent": {"450 nm": 61, "550 nm": 64, "633 nm": 66, "650 nm": 66}, "permittivity_at_633_nm": {"ε1": -8.2, "ε2": 34}, "interband_ε2": {"0.5 eV": 118, "0.75 eV": 57, "1 eV": 57, "1.25 eV": 56, "1.5 eV": 48, "2 eV": 33, "3 eV": 17, "5 eV": 9.7}, "plasmonic_quality_−ε1/ε2_at_633_nm": 0.24, "colour_CIELAB": {"L*": 84, "a*": 1, "b*": 3, "C*": 3}, "sunlight_absorbed_by_an_opaque_piece_percent": 34, "daylight_through_a_10_nm_film_percent": 14, "absorption_of_a_small_sphere_in_water_um2_per_um3": {"400 to 700 nm": 11, "700 to 1350 nm": 2.8}, "mean_interband_ε2_from_800_to_2500_nm": 62}, "ground_state": {"method": "r²SCAN", "program": "dft", "energy_above_hull_meV_per_atom": 75, "magnetic_order": "antiferromagnetic", "kind_of_order_is_decided_in_this_method": false}, "notes_on_the_results": {"notes": ["The mean ε₁ first rises through zero at 0.74 eV, but with an ε₂ of 59 that is too damped to count as a plasmon. The lowest zero that is sharp, or has little loss, is the plasmon at 18.12 eV.", "The mean ε₂ of the transitions between bands is already over 1 at 0.3 eV, the lowest energy that is looked at, so no onset is given. A clear window, in which it stays under 1 just above the plasmon, is looked for only where the plasmon lies under 5 eV.", "The absorption of a small sphere of it in water has no strong, clear peak between 0.5 and 5 eV, but rises to 55 μm² per μm³ by 5 eV. The sphere's plasmon needs ε₁ near −3.5 and a small ε₂.", "From 0.3 eV, the lowest energy that is looked at, to 0.41 eV, ε₁ is negative for one polarisation and positive for another. But to count as hyperbolic it has to be larger in size than ε₂ in both, and no such range is 0.05 eV wide. Within that stretch it comes nearest at 0.36 eV, where ε is −4.8 + 170i at 55° from a and 9.0 + 173i at 45° from a.", "The remaining notes are on the crystal's structure and ground state.", "The magnetic order is undecided, since the lowest states are too close to rank with confidence. DFT often gives a metal weak moments that the real one lacks, so this one's may not be real."]}, "run_times": {"this_property": ["r²SCAN single point with independent-particle optics (8 atoms, 864 k-points, 126 bands, k·p interpolation between the k-points, spin-polarised): 91 s on 16 vCPUs (AMD EPYC)."]}}